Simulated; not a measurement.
{"formula": "Ba6Co25S27", "space_group": "P-1", "property": "orbital make-up of the electronic states", "method": {"name": "r²SCAN, with Löwdin's projections of the states", "program": "our DFT code", "known_error": "In our tests on 61 crystals, our DFT code and VASP agreed within 0.05 eV on a centre and 1 point on a share nine times in ten, but another choice of orbitals often changes a share by 10 to 60% of itself, and typically moves a centre by 0.1 eV, or by 0.3 for an early metal's d and 0.7 for a metal's p."}, "notes": ["Our DFT code projects the states on free atoms' orbitals, made orthogonal by Löwdin's method, and our own script averages over energy, so counts and shares are approximate.", "A shell's centre is the mean energy of the middle 80% of its filled states, over all its element's atoms, and its marks are the means around their 10% and 90% points. Its count includes its share of the bonds, so a formally empty shell has one too.", "Energies are from the valence-band top, and states are counted down to −12 eV, or −17 for Ba 5p and S 3p. A shell may have gaps between its marks, so its centre is a mean and needn't be a level. Weight in a distant band can pull a mark far out, and the centre too.", "The shares of the highest filled and the lowest empty state are means over any states that are degenerate with them. Those within 0.3 eV can differ, since a flatter band nearby can outweigh that state.", "The rest of the states lies in shells that aren't named, such as most elements' outer s, or in no orbital, as between the atoms. Most metals' empty p shells aren't projected on, so their neighbours' counts and shares take in part of that weight.", "The empty d shell of Ba is projected on for the shares, and not for the counts.", "The d shell of Ba is wide enough to take in part of the neighbours' states, so its weight in the filled states can be too high.", "These states are calculated without spin–orbit coupling, which would split Ba 5p.", "The remaining notes are on the crystal's structure and ground state.", "r²SCAN's large moments can open a gap in a chalcogenide or pnictide of Fe, Co or Ni that is really a metal, as FeSe is, though a real gap may also be over twice as wide.", "r²SCAN can choose the wrong magnetic order, or give one to a crystal that really has none.", "r²SCAN puts the magnetic metals Cr, Fe and Co too low in energy beside many of their compounds, so this crystal's energy above the hull may be too high."], "values": {"filled_shells": {"Ba 5p": {"electrons_per_atom": 6.0, "centre_eV": -13.62, "lower_mark_eV": -14.7, "upper_mark_eV": -13.0}, "Co 3d": {"electrons_per_atom": 7.7, "centre_eV": -2.49, "lower_mark_eV": -5.1, "upper_mark_eV": -0.7}, "S 3p": {"electrons_per_atom": 4.9, "centre_eV": -4.56, "lower_mark_eV": -6.5, "upper_mark_eV": -1.6}}, "shares_within_0.3_eV_of_the_valence_band_top_percent": {"Co 3d": 72, "S 3p": 23, "Ba 5d": 1, "the rest": 4}, "shares_within_0.3_eV_of_the_conduction_band_bottom_percent": {"Co 3d": 74, "S 3p": 19, "Ba 5d": 2, "the rest": 5}, "shares_of_the_highest_filled_state_percent": {"Co 3d": 70, "S 3p": 24, "Ba 5d": 1, "the rest": 5}, "shares_of_the_lowest_empty_state_percent": {"Co 3d": 75, "S 3p": 16, "Ba 5d": 2, "the rest": 7}, "other_spins_edge_below_the_valence_band_top_eV": 0.06, "other_spins_edge_above_the_conduction_band_bottom_eV": 0.04, "top_and_bottom_have_opposite_spins": true}, "structure": {"cell": {"a": 10.113, "b": 10.195, "c": 10.224, "alpha": 90.34, "beta": 90.41, "gamma": 90.46}, "sites": [["Ba", "2i", 0.1942, 0.495, 0.4968], ["Ba", "2i", 0.499, 0.5015, 0.1958], ["Ba", "2i", 0.4987, 0.8049, 0.5038], ["Co", "1a", 0, 0, 0], ["Co", "2i", 0.1231, 0.1282, 0.3701], ["Co", "2i", 0.1264, 0.1308, 0.6373], ["Co", "2i", 0.1271, 0.3569, 0.1292], ["Co", "2i", 0.1268, 0.6324, 0.1305], ["Co", "2i", 0.1392, 0.3505, 0.8635], ["Co", "2i", 0.1386, 0.6481, 0.8703], ["Co", "2i", 0.1404, 0.871, 0.3546], ["Co", "2i", 0.1409, 0.8658, 0.6481], ["Co", "2i", 0.3554, 0.8595, 0.1265], ["Co", "2i", 0.357, 0.1374, 0.8699], ["Co", "2i", 0.3623, 0.875, 0.8695], ["Co", "2i", 0.3651, 0.1242, 0.1301], ["S", "1h", 0.5, 0.5, 0.5], ["S", "2i", 0.0007, 0.9988, 0.2374], ["S", "2i", 0.0047, 0.7652, 0.0021], ["S", "2i", 0.0062, 0.5002, 0.7542], ["S", "2i", 0.0073, 0.7544, 0.4983], ["S", "2i", 0.2361, 0.0003, 0.9978], ["S", "2i", 0.2426, 0.0009, 0.5018], ["S", "2i", 0.2444, 0.4984, 0.9999], ["S", "2i", 0.2709, 0.2681, 0.2709], ["S", "2i", 0.279, 0.7187, 0.2762], ["S", "2i", 0.2824, 0.2752, 0.7169], ["S", "2i", 0.2846, 0.72, 0.7243], ["S", "2i", 0.4995, 0.7591, 0.9955], ["S", "2i", 0.4991, 0.9944, 0.2441]], "relaxed_in": "r²SCAN", "starting_structure": "a measured one from the Crystallography Open Database"}, "ground_state": {"method": "r²SCAN", "program": "our DFT code", "energy_above_hull_meV_per_atom": 63, "magnetic_order": "ferrimagnetic"}, "notes_on_the_results": {"notes": ["The highest energy at which Ba 5p holds most of the states is −13.08 eV, and the next band begins 1.30 eV above that.", "The remaining notes are on the crystal's structure and ground state.", "The crystal's relaxation began in space group Pm-3m with 58 atoms in the primitive cell, and didn't keep that symmetry."]}, "run_times": {"this_property": ["Our DFT code, r²SCAN single point with density of states, 2 runs (58 atoms, 3×3×3 k-mesh, 6×6×6 k-mesh for the density of states, spin-polarised): 27 to 33 min each on 16 vCPUs (AMD EPYC).", "Of these, the runs added for the analysis of the shells (methods run: r²SCAN) used 8.7 vCPU-hours.", "Of these, the runs added for the analysis of the band edges (methods run: r²SCAN) used 7.2 vCPU-hours.", "A calculation may also rest on runs that weren't added for it."]}}